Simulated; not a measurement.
{"property": "adsorption energy", "adsorbate": "InCl3", "adsorbate_name": "indium trichloride", "adsorbate_formula": "Cl3In", "surface": "bare Ir(111)", "series": ["Adsorption of the compounds MCl3 on bare Ir(111), changing the central atom M", "Adsorption of InCl3 on the close-packed faces of bare metals, changing the metal"], "definition": "The energy of the slab with one adsorbate, less those of the relaxed clean slab and the free adsorbate, so that a negative one means binding. It has no zero-point, thermal or spin–orbit term.", "method": "Plane-wave PAW DFT, with a dipole correction and Gaussian smearing of 0.2 eV, extrapolated to none. r²SCAN+rVV10 relaxed the slabs at a cutoff of 570 eV with a shifted 2×2 mesh, and their energies are single points with a shifted 3×3 mesh. rev-vdW-DF2 and vdW-DF2 each relaxed the lowest structure and its references again, with no search of its own (so a looser form may be lower in it) and with the slab scaled to its own lattice, at 510 eV (570 for vdW-DF2). The free adsorbate is in a box, at Γ with 0.01 eV of smearing. The DFT code's cutoffs are the middle of a smooth edge, and its single points have its search for lower electronic states. The slab's runs have no spin.", "slab": "The slab was cut from the bulk crystal, with 4 atomic layers. The lowest 2 are held at the bulk's places. Its cell has 64 Ir, and one adsorbate on one side, which is 0.98 per nm².", "search": "The learned potential PET-MAD with D3 and another learned potential proposed poses from 208 starts and 48 further moves. DFT took a few steps in 12 trials, and went on to relax 5. The search was for the whole molecule, and didn't look for its reactions, whose products may lie much lower. Starts were put in contact, so a barrier may lie between the gas and a structure here.", "known_errors": "Against 16 measured energies of NH₃ and small organic molecules on Cu, Ag, Au and Pt, r²SCAN+rVV10 failed our check. It missed them by 0.22 eV on average (31% of their mean), always binding too strongly, and changes between like cases by 0.22 eV (42%). The other methods' errors in the energies were 11% in rev-vdW-DF2, 34% in vdW-DF2 and 55% in RPBE (4 cases). None of those adsorbates had Cl or In. Against the RPA on its own structures, on Cu, Ru, Mo and TiN, r²SCAN+rVV10 bound molecules more strongly by 0.42 eV on average (44%, in 38 cases), and atoms and radicals by 0.45 eV (12%, in 17). rev-vdW-DF2 did so by 21% and 13%. In 70 random cases, two searches that were at least as thorough as this one differed by over 0.05 eV in five (by up to 1.2 eV, or about 50%), and in a sixth only one of them found a minimum with the molecule whole. So a lower structure is missed in a few per cent or more. In 25 cases, 1.3 to 2 times the area moved the energy by 0.02 eV on average (1%), and 0.19 at most. On ten metallic faces two more held layers moved CO's and O's energies by 0.06 eV on average (2%), and by 0.13 at most. ", "notes": ["The energies count from a single molecule, but its vapour can be largely dimers or larger clusters, from which it would bind less strongly."], "adsorption_energy_eV": {"r²SCAN+rVV10": -2.86, "rev-vdW-DF2": -2.51, "vdW-DF2": -1.94}, "lower_product_from_another_start": {"about": "So in r²SCAN+rVV10 the whole adsorbate is at best metastable. The barrier to this wasn't calculated and may be high, and other products may lie lower.", "binding": "It is split into Cl2In (bonded to the surface's Ir) and Cl (bonded to the surface's Ir). Within the adsorbate 1 In–Cl bond opened.", "energy_from_the_same_zero_eV": {"r²SCAN+rVV10": -3.03, "rev-vdW-DF2": -2.68}}, "log10_of_the_desorption_rate_per_s": {"about": "Only an estimate, which takes the binding energy for the barrier. Its prefactor of 1e16 per second is assumed, and could be off by two or three powers of ten. Each 0.1 eV of error in the energy is about another, and r²SCAN+rVV10 mostly binds too strongly, so the true rate is probably higher, and may lie outside the range. A reaction may come first.", "150 °C": {"r²SCAN+rVV10": -18, "range_over_the_functionals": [-18, -7]}, "300 °C": {"r²SCAN+rVV10": -9, "range_over_the_functionals": [-9, -1]}}, "in_r²SCAN+rVV10": {"geometry": {"about": "A bond here is a distance within 0.4 Å of the sum of two covalent radii, or 0.3 Å with H.", "binding": "Its In is bonded to 1 Ir of the surface; 2 of its Cl are each bonded to 1 Ir of the surface.", "bonds_to_the_surface": {"adsorbate In (which had bonds to 3 Cl) to surface Ir": {"ang": [2.57], "bond_index_ICOBI": [0.58]}, "adsorbate Cl (which had bonds to 1 In) to surface Ir": {"ang": [2.41, 2.42], "bond_index_ICOBI": [0.37, 0.37]}}, "height_of_its_lowest_Cl_over_the_outermost_Ir_ang": 2.45, "its_most_changed_bonds_free_and_adsorbed_ang": {"In–Cl": [[2.298, 2.616], [2.298, 2.612], [2.298, 2.311]]}, "angles_free_and_adsorbed_deg": {"at its bonded In": [[120.0, 120.0, 120.0], [82.6, 106.5, 106.5]]}, "largest_move_in_the_slab_but_for_H_ang": {"Ir": 0.08}, "shortest_distance_to_its_periodic_images_ang": 7.39}, "parts_of_the_energy_eV": {"straining_the_slab": 0.15, "straining_the_adsorbate": 2.12, "joining_the_two_in_those_shapes": -5.13}, "rVV10's_term_within_the_whole_eV": -0.63, "bader_charges_e": {"net_on_the_adsorbate's_atoms": -0.22, "at_its_closest_bonds_before_and_after": {"adsorbate In (which had bonds to 3 Cl)": [1.62, 1.31], "adsorbate Cl (which had bonds to 1 In)": [-0.54, -0.48], "surface Ir": [-0.07, -0.29]}}, "dipole_of_the_free_adsorbate_debye": 0.0, "work_function_clean_and_covered_eV": [5.63, 6.09], "d_band_centre_of_the_clean_site_from_the_fermi_level_eV": {"Ir": -2.32}, "vibrations": {"about": "Harmonic and unscaled. The slab is fixed but for atoms bonded to the adsorbate (unless 6.5 or more times as heavy as their partner), so some modes are partly the slab's. The zero-point change is with all of it fixed. The adsorbed list has only modes with over 12% of their kinetic energy on the adsorbate. Modes against the surface are rough, and those under 100 cm⁻¹ aren't listed.", "free_per_cm": [392, 392, 344], "adsorbed_per_cm": [375, 260, 254, 207, 188, 175, 119, 117, 109], "change_of_zero_point_energy_on_adsorption_eV": 0.02}, "other_relaxed_structures": [{"binding": "Its In is bonded to 3 Ir of the surface; 2 of its Cl are each bonded to 1 Ir of the surface.", "closest_bonds": ["adsorbate In (which had bonds to 3 Cl) to surface Ir, 2.67 Å", "adsorbate Cl (which had bonds to 1 In) to surface Ir, 2.38 Å"], "energy_from_the_same_zero_eV": -2.83}, {"binding": "Its In is bonded to 1 Ir of the surface; 2 of its Cl are each bonded to 1 Ir of the surface.", "closest_bonds": ["adsorbate In (which had bonds to 3 Cl) to surface Ir, 2.56 Å", "adsorbate Cl (which had bonds to 1 In) to surface Ir, 2.42 Å"], "energy_from_the_same_zero_eV": -2.81}, {"binding": "Its In is bonded to 3 Ir of the surface; 2 of its Cl are each bonded to 1 Ir of the surface.", "closest_bonds": ["adsorbate In (which had bonds to 3 Cl) to surface Ir, 2.66 Å", "adsorbate Cl (which had bonds to 1 In) to surface Ir, 2.39 Å"], "energy_from_the_same_zero_eV": -2.8}], "structure": {"about": "In Å, from the slab's nearest atom, with z along the outward normal.", "cell_ang": [[10.844, 0.0, 0.0], [-5.422, 9.391, 0.0], [0.0, 0.0, 28.0]], "adsorbate": ["In 1.39 -1.96 2.49", "Cl -0.34 0.00 2.39", "Cl 1.38 -2.72 4.68", "Cl 3.11 0.00 2.39"], "nearest_atoms_of_the_slab": ["Ir 0.00 0.00 0.00", "Ir 2.79 0.00 0.00", "Ir 1.39 -2.40 -0.04", "Ir -2.70 -0.01 -0.08", "Ir 5.48 -0.01 -0.08", "Ir -1.33 2.36 -0.08", "Ir 4.11 2.36 -0.08", "Ir -1.35 -2.39 -0.08", "Ir 4.13 -2.39 -0.07", "Ir 1.39 2.37 -0.07"]}}, "as_the_other_functionals_relaxed_it": {"rev-vdW-DF2": {"lattice_longer_by_percent": 0.6, "bond_from_its_In_to_Ir_ang": 2.59}, "vdW-DF2": {"lattice_longer_by_percent": 4.0, "bond_from_its_In_to_Ir_ang": 2.67}}, "orbital_levels_from_the_vacuum_eV": {"about": "An empty level within 1.2 eV of the vacuum is left out.", "r²SCAN+rVV10": {"free_adsorbate": {"highest_filled": -8.33, "lowest_empty": -3.54}}}, "runs_below": "They are those on the slab with its adsorbate, and any that ran out of memory. The references' had like inputs, and are left out with their warnings. The first steps were stopped after six on purpose, which the DFT code can call a failure.", "run_times": ["relaxations with a learned potential, and not DFT (68 atoms): 19 s on one shared H100.", "search for poses with the learned potential PET-MAD-S 1.6.0 and D3 (68 atoms): 588 s on 16 vCPUs (AMD EPYC).", "r²SCAN+rVV10 first steps from several poses in the DFT code, 4 runs (68 atoms): 341 to 703 s each on 8 vCPUs (AMD EPYC, Intel Xeon).", "r²SCAN+rVV10 relaxation, 4 runs (68 atoms): 90 to 355 s each on 8 vCPUs (AMD EPYC, Intel Xeon).", "r²SCAN+rVV10 forces at displaced structures, for vibrations, in the DFT code (68 atoms): 5,037 s on 8 vCPUs (Intel Xeon).", "r²SCAN+rVV10 single point, 5 runs (68 atoms): 321 to 707 s each on 8 vCPUs (AMD EPYC, Intel Xeon).", "rev-vdW-DF2 relaxation, 2 runs (68 atoms): 205 to 308 s each on 8 vCPUs (Intel Xeon).", "rev-vdW-DF2 single point, 2 runs (68 atoms): 83 to 146 s each on 8 vCPUs (AMD EPYC, Intel Xeon).", "vdW-DF2 relaxation, 2 runs (68 atoms): 529 to 673 s each on 8 vCPUs (Intel Xeon).", "vdW-DF2 single point, 2 runs (68 atoms): 319 to 348 s each on 8 vCPUs (Intel Xeon)."]}